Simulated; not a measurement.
{"formula": "ZrAu5Zn4", "space_group": "P4/mmm", "property": "Bader charges", "method": {"name": "r²SCAN, with Bader's analysis of the density", "program": "our DFT code", "known_error": "In our tests on over 100 crystals, our DFT code's and VASP's mean charges of an element differed by 0.01 e in the median, and by about 0.3 e at most, in perchlorates, where our DFT code's match a calculation with all the electrons."}, "notes": ["Sites are numbered by element in the order of the structure's list, and are given only where an element's atoms differ by 0.05 e or more.", "A Bader charge is not an oxidation state: in a salt it's usually smaller, and in an alloy it also counts how the atoms share the space.", "Our own script averages the atoms' charges, and gives any maximum of the density on a bond between two like atoms of a non-metal or metalloid to those atoms.", "Electrons between the atoms, as in an electride, count as an atom's unless the density has a maximum there.", "The values leave out spin–orbit coupling.", "The remaining notes are on the crystal's structure and ground state.", "r²SCAN can give a metal moments that are too large, or that the real one lacks, and can choose the wrong order."], "caution": "The crystal's structure or ground state is in some doubt; see the notes after the results.", "structure": {"cell": {"a": 3.168, "c": 16.388}, "sites": [["Zr", "1a", 0, 0, 0], ["Au", "1d", 0.5, 0.5, 0.5], ["Au", "2h", 0.5, 0.5, 0.1181], ["Au", "2h", 0.5, 0.5, 0.309], ["Zn", "2g", 0, 0, 0.2134], ["Zn", "2g", 0, 0, 0.4048]], "relaxed_in": "r²SCAN", "starting_structure": "a calculated one from the Alexandria database"}, "values": {"mean_charges_e": {"Zr": 1.54, "Au": -0.79, "Zn": 0.6}, "charges_of_unlike_sites_e": {"Au1": -0.63, "Au2": -1.03, "Au3": -0.63}, "mean_basin_volumes_Å3": {"Zr": 14.4, "Au": 20.8, "Zn": 11.5}}, "ground_state": {"method": "r²SCAN", "program": "our DFT code", "energy_above_hull_meV_per_atom": 27, "magnetic_order": "antiferromagnetic"}, "notes_on_the_results": {"notes": ["The remaining notes are on the crystal's structure and ground state.", "In its magnetic order, a distortion strains the crystal by up to 1.9% and shifts atoms by up to 0.02 Å, which is averaged out in the structure that is given."]}, "run_times": {"this_property": ["Our DFT code, r²SCAN single point with Bader charges, 2 runs (40 atoms, 128 k-points, spin-polarised): 3.2 to 5.2 min each on 16 vCPUs (AMD EPYC)."]}}